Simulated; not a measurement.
{"formula": "V2MnNi9", "space_group": "P4/mmm", "property": "optical response and colour of a metal", "method": {"name": "r²SCAN", "program": "dft", "known_error": "In our tests on 21 metals, its reflectance near 633 nm missed the measured one by 4 percentage points in the median, but by 19 to 28 in copper, TiN and AuAl₂, and in an earlier test by 38 in VN."}, "notes": ["The spectrum is that of independent particles, without local fields or spin–orbit coupling. The free electrons' damping isn't calculated, but taken as 0.1 eV. The transitions between bands are smeared by 0.1 eV, and their lifetimes, which would smooth peaks and dips, are left out.", "A reflectance is a flat surface's at normal incidence, and the colour is that of its mirror reflection in daylight. They and ε are means over polarisations. The film is free-standing and has that mean ε, and the sunlight is AM1.5G. The sphere is far smaller than the wavelength, and a value for a range is a mean over photon energy.", "These are the figures of the magnetic order that is given, and can change much with that order. The plasma energy and colour can be far off if the moments are false.", "The lowest plasmon is taken as the first energy at which ε₁ rises through zero with an ε₂ under 2, or under 5 if that zero is sharp. The strongest peak of energy loss can lie far higher. Over 8 eV ε₁ often grazes zero, so the plasmon can be many eV wide, and another zero could have counted. Its energy hasn't been tested against measurement.", "The remaining notes are on the crystal's structure and ground state.", "r²SCAN can give a metal moments that are too large, or that the real one lacks, and can choose the wrong order."], "caution": "The crystal's structure or ground state is in some doubt; see the notes after the results.", "values": {"unscreened_plasma_energy_of_free_electrons_eV": 2.17, "least_unscreened_plasma_energy_over_polarisations_eV": 1.8, "polarisation_of_plasmon_and_onset": "across c", "lowest_plasmon_eV": 10.9, "interband_onset_eV": null, "reflectance_percent": {"450 nm": 69, "550 nm": 69, "633 nm": 67, "650 nm": 67}, "permittivity_at_633_nm": {"ε1": -3.7, "ε2": 46}, "interband_ε2": {"0.5 eV": 57, "0.75 eV": 65, "1 eV": 67, "1.25 eV": 61, "1.5 eV": 53, "2 eV": 46, "3 eV": 18, "5 eV": 6.2}, "plasmonic_quality_−ε1/ε2_at_633_nm": 0.08, "colour_CIELAB": {"L*": 86, "a*": 0, "b*": 0, "C*": 1}, "sunlight_absorbed_by_an_opaque_piece_percent": 32, "daylight_through_a_10_nm_film_percent": 9, "width_of_hyperbolic_range_eV": 0.0, "absorption_of_a_small_sphere_in_water_um2_per_um3": {"400 to 700 nm": 8.2, "700 to 1350 nm": 2.4}, "mean_interband_ε2_from_800_to_2500_nm": 62}, "structure": {"cell": {"a": 3.527, "c": 10.597}, "sites": [["V", "2g", 0, 0, 0.3293], ["Mn", "1a", 0, 0, 0], ["Ni", "1c", 0.5, 0.5, 0], ["Ni", "2e", 0, 0.5, 0.5], ["Ni", "2h", 0.5, 0.5, 0.3376], ["Ni", "4i", 0, 0.5, 0.1734]], "relaxed_in": "r²SCAN", "starting_structure": "a calculated one from the Alexandria database"}, "ground_state": {"method": "r²SCAN", "program": "dft", "energy_above_hull_meV_per_atom": 21, "magnetic_order": "ferromagnetic", "kind_of_order_is_decided_in_this_method": false}, "notes_on_the_results": {"notes": ["The free electrons' plasma energy is 2.17 eV (2.3 across c and 1.8 along c). The plasmon is given for light polarised across c, where the crystal conducts best. That polarisation's ε₁ first rises through zero at 0.22 eV, but with an ε₂ of 91 that is too damped to count as a plasmon. The lowest zero that is sharp, or has little loss, is the plasmon at 10.90 eV.", "Up to 8 eV, the mean ε₂ of the transitions between bands has a local peak of 71 at 0.9 eV. For light polarised across c, the ε₂ of the transitions between bands is already over 1 at 0.3 eV, the lowest energy that is looked at, so no onset is given. A clear window, in which it stays under 1 just above the plasmon, is looked for only where the plasmon lies under 5 eV.", "The absorption of a small sphere of it in water has no strong, clear peak between 0.5 and 5 eV, but rises to 85 μm² per μm³ by 5 eV. The sphere's plasmon needs ε₁ near −3.5 and a small ε₂.", "The remaining notes are on the crystal's structure and ground state.", "The magnetic order is undecided, since the lowest states are too close to rank with confidence."]}, "run_times": {"this_property": ["r²SCAN single point with independent-particle optics (12 atoms, 784 k-points, 196-point k-mesh for the optics, 210 bands, k·p interpolation between the k-points, spin-polarised): 1.8 min on 16 vCPUs (AMD EPYC)."]}}